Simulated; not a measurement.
{"material": "amorphous SiO₂/largely crystalline HfO₂ with an oxide layer of 75% Mg and 25% Ge", "family": "dipole layers between amorphous silica and largely crystalline hafnia", "design": {"dopant": "Ge", "codopant": "Mg", "share": 75}, "added_cations_1e14_per_cm2": {"Ge": 1.81, "Mg": 5.44}, "method": "Learned potentials made this structure. NEP89 quenched the two films, and PET-MAD relaxed them, and then, with every mass set to 25 u, melted the middle of the stack at 5000 K, held it at 3200 K for 4.5 ps, cooled it to 1400 K in 9 ps and then to 100 K, and relaxed it. r²SCAN at 500 eV (PAW, Γ point, dipole correction) then relaxed it for up to 12 steps, towards 0.12 eV/Å. Atoms tagged 0 stayed where the potentials put them, and those tagged 2 moved as one body. The undoped stacks' and crystalline oxides' values were calculated beforehand in the DFT code, with the same PAW files. A threshold shift is the vacuum step of a blank, which is the same stack with a layer of HfO₂, less this stack's.", "check_against_measurements": "This method missed its check: for six elements, differences between mean shifts were 0.32 V off, where 0.25 was allowed and predicting no change gives 0.44. That supports a large change's direction, and not its size. The other quantities are unchecked. No measured shift was compared for Ge.", "limits": "There is no silicon channel, gate metal or fixed charge, and the layer was put at the interface by hand. The potentials have no explicit long-range electrostatics. PET-MAD's energies favour large dipoles more than r²SCAN's do, so it probably exaggerates differences between layers. The slab's free faces can set its gap. The melt's height is fixed by an assumed volume for each oxide, which the added thickness mostly repeats.", "note": "This is one small glass. Its step scatters from glass to glass by 0.6 to 1.2 V, depending on the layer, so only the mean of many is a prediction. A state's shares are as the DFT code divides it among the atoms, and another division would give other shares.", "zero_of_the_shifts": "The blank only adds HfO₂ to HfO₂, which should shift nothing, yet its vacuum step lies 0.26 ± 0.05 V from that of the stack with no layer, for an unknown cause. So the zero of these shifts is unsure by about that much, and those from the blank were mostly more negative than the measured ones.", "threshold_shift_of_all_cells_V": {"mean": -0.305, "standard_error": 0.086, "cells": 127, "mean_from_the_stack_with_no_layer": -0.042}, "r2SCAN": {"vacuum_step_hafnia_less_silica_eV": -1.207, "slab_gap_eV": 4.073, "highest_filled_state_shares": {"O": 0.95, "Si": 0.0, "Hf": 0.04, "Mg": 0.0, "Ge": 0.0}, "lowest_empty_state_shares": {"O": 0.6, "Si": 0.13, "Hf": 0.1, "Mg": 0.08, "Ge": 0.11}, "threshold_shift_V": 0.44, "largest_force_left_eV_per_angstrom": 0.107, "dopants": {"Ge": {"effective_coordination_number": 4.29, "oxygen_bond_angstrom": 1.795, "share_of_its_oxygens_on_Si": 0.12, "share_of_its_oxygens_on_Hf": 0.75}, "Mg": {"effective_coordination_number": 4.3, "oxygen_bond_angstrom": 2.036, "share_of_its_oxygens_on_Si": 0.57, "share_of_its_oxygens_on_Hf": 0.52}}, "Si_O_Si_bridges": 42, "oxygens_on_one_Si": 12, "O_O_bonds": 0}, "structure_from_the_learned_potentials": {"cell_angstrom": [10.5, 10.5, 28.0], "elements": "O Si Si O O Si Si O O Si O O O O O O Si Si O O O O O Si O O O O O Si O O Si Si Si O O O O O Si O Si O O Si O Si O O O O O O Si Si Si O Si O Si O O O O O Si Si Si O O O O O Hf O O O O O Hf O Hf O Hf O O O O Hf O O O O O Hf O Hf Hf O Hf O O Hf Hf O O O O Hf O O Hf O O Hf Hf O Hf Hf O Hf Hf O O O Hf O O O O Hf O Hf O O Hf Hf O O O O O O O O O Mg Mg O O Ge O Mg Ge Mg O O O O Mg Mg", "tags": "100010010110110111110011000011111010011100101100100110011100101100100111222212212121221211222221122221211212112212211212111111212112211222111111111111111111111111", "positions_angstrom": [[2.165, 3.011, 10.703], [0.858, 0.258, 6.389], [0.683, 7.931, 6.041], [0.767, 7.976, 7.672], [9.712, 6.377, 14.096], [5.648, 7.048, 6.296], [1.409, 3.101, 6.454], [4.327, 8.176, 11.293], [6.904, 7.275, 5.244], [3.056, 3.002, 12.092], [1.682, 8.797, 11.814], [8.52, 2.298, 7.917], [3.58, 4.542, 12.628], [4.522, 2.393, 11.59], [2.857, 6.079, 7.761], [2.291, 2.426, 13.327], [3.618, 7.633, 15.154], [8.711, 3.487, 11.936], [9.604, 7.293, 11.238], [2.4, 8.904, 9.427], [10.346, 3.455, 6.196], [1.143, 9.414, 5.507], [4.764, 4.347, 15.177], [10.477, 8.704, 11.482], [4.306, 6.373, 5.64], [8.108, 4.556, 6.695], [7.948, 8.412, 7.328], [8.141, 2.042, 5.444], [7.732, 4.467, 14.362], [7.595, 2.569, 9.288], [8.13, 4.999, 11.534], [2.461, 6.169, 10.409], [5.622, 7.817, 10.236], [8.178, 8.204, 5.708], [4.769, 1.4, 10.322], [1.36, 10.481, 7.912], [1.685, 6.778, 5.514], [3.832, 1.745, 9.037], [6.183, 9.091, 9.336], [2.134, 8.177, 14.912], [8.206, 0.493, 5.997], [6.148, 6.028, 7.444], [9.274, 4.815, 14.268], [6.993, 0.261, 7.092], [3.93, 6.569, 13.92], [3.044, 9.2, 10.856], [1.627, 2.932, 8.041], [8.802, 3.104, 6.52], [10.358, 9.379, 9.978], [5.395, 8.51, 7.025], [6.852, 3.969, 8.946], [8.733, 2.798, 10.437], [4.883, 6.613, 9.477], [9.749, 0.4, 6.511], [2.838, 5.842, 6.167], [2.79, 2.989, 9.188], [8.294, 6.393, 10.709], [6.928, 7.281, 11.045], [6.639, 9.308, 7.761], [1.596, 1.596, 5.821], [3.587, 4.936, 14.249], [2.412, 4.269, 5.882], [3.979, 0.037, 10.882], [6.373, 1.54, 9.832], [9.667, 7.594, 5.518], [8.064, 9.692, 5.002], [3.447, 5.825, 9.227], [0.899, 9.18, 8.762], [7.376, 5.182, 8.012], [8.291, 6.076, 9.089], [2.126, 4.901, 14.888], [3.802, 4.247, 9.118], [4.62, 6.553, 21.186], [4.29, 8.303, 22.997], [3.142, 10.053, 22.571], [7.099, 4.803, 22.951], [5.943, 4.765, 19.296], [9.543, 8.306, 22.994], [7.142, 10.057, 20.991], [1.032, 9.95, 17.387], [0.478, 1.303, 21.465], [8.901, 6.492, 17.368], [5.734, 4.802, 21.473], [5.983, 8.414, 19.293], [3.144, 3.053, 22.569], [1.847, 4.809, 22.947], [3.305, 4.918, 18.658], [7.148, 6.547, 20.99], [6.453, 3.61, 17.08], [8.874, 0.728, 13.897], [4.618, 3.053, 21.178], [4.616, 10.056, 21.187], [9.869, 6.557, 21.181], [1.845, 1.303, 22.937], [9.542, 4.809, 22.998], [2.319, 10.1, 18.945], [3.313, 8.2, 18.853], [8.398, 6.554, 22.574], [5.733, 1.306, 21.476], [9.54, 1.299, 22.993], [8.396, 3.054, 22.579], [9.92, 3.929, 12.965], [1.892, 3.057, 20.985], [2.328, 3.018, 18.885], [4.859, 4.817, 17.302], [7.148, 3.054, 20.993], [0.709, 1.301, 19.269], [9.868, 3.057, 21.189], [3.892, 10.235, 17.48], [10.386, 1.311, 17.379], [9.862, 10.054, 21.176], [7.101, 8.303, 22.943], [10.004, 4.698, 17.674], [1.892, 10.05, 20.984], [1.897, 6.553, 20.985], [7.278, 3.162, 18.839], [7.455, 6.499, 18.853], [4.287, 1.308, 22.997], [4.88, 8.327, 17.519], [3.144, 6.552, 22.572], [3.67, 6.76, 16.582], [7.378, 9.979, 18.917], [2.084, 6.557, 18.864], [6.525, 9.646, 17.05], [0.791, 4.813, 19.319], [10.116, 4.34, 15.6], [0.483, 4.808, 21.47], [0.865, 6.53, 17.281], [1.849, 8.305, 22.941], [10.345, 1.099, 15.169], [0.774, 8.246, 19.343], [8.396, 10.053, 22.573], [7.098, 1.308, 22.952], [9.995, 8.327, 17.665], [3.852, 2.821, 17.338], [4.289, 4.799, 22.992], [0.482, 8.307, 21.466], [5.73, 8.305, 21.473], [9.02, 2.737, 17.835], [6.507, 1.301, 19.237], [8.532, 4.795, 19.147], [1.051, 3.085, 17.299], [8.157, 2.145, 12.742], [3.219, 1.32, 19.347], [8.506, 8.245, 19.115], [9.755, 9.475, 12.736], [6.018, 6.562, 17.413], [3.366, 6.481, 12.001], [6.577, 3.178, 15.173], [7.512, 9.631, 14.29], [9.033, 10.367, 17.866], [6.512, 10.482, 15.505], [4.806, 8.686, 15.405], [8.931, 8.132, 14.189], [3.805, 1.239, 16.521], [1.208, 9.896, 15.39], [2.273, 1.15, 15.752], [7.624, 1.392, 15.355], [10.056, 8.632, 15.674], [5.155, 1.132, 15.367], [0.859, 6.551, 15.27], [1.348, 2.933, 15.001]]}, "structure_after_r2SCAN": {"cell_angstrom": [10.5, 10.5, 28.0], "elements": "O Si Si O O Si Si O O Si O O O O O O Si Si O O O O O Si O O O O O Si O O Si Si Si O O O O O Si O Si O O Si O Si O O O O O O Si Si Si O Si O Si O O O O O Si Si Si O O O O O Hf O O O O O Hf O Hf O Hf O O O O Hf O O O O O Hf O Hf Hf O Hf O O Hf Hf O O O O Hf O O Hf O O Hf Hf O Hf Hf O Hf Hf O O O Hf O O O O Hf O Hf O O Hf Hf O O O O O O O O O Mg Mg O O Ge O Mg Ge Mg O O O O Mg Mg", "tags": "100010010110110111110011000011111010011100101100100110011100101100100111222212212121221211222221122221211212112212211212111111212112211222111111111111111111111111", "positions_angstrom": [[2.231, 2.942, 10.685], [0.858, 0.258, 6.389], [0.683, 7.931, 6.041], [0.767, 7.976, 7.672], [9.936, 6.269, 13.919], [5.648, 7.048, 6.296], [1.409, 3.101, 6.454], [4.355, 8.169, 11.264], [6.904, 7.275, 5.244], [3.18, 2.97, 12.033], [1.713, 8.774, 11.761], [8.52, 2.298, 7.917], [3.735, 4.509, 12.493], [4.619, 2.345, 11.507], [2.857, 6.079, 7.761], [2.486, 2.414, 13.317], [3.883, 7.609, 14.951], [8.734, 3.441, 11.891], [9.648, 7.249, 11.169], [2.413, 8.877, 9.387], [10.346, 3.455, 6.196], [1.143, 9.414, 5.507], [5.001, 4.258, 14.999], [10.519, 8.653, 11.431], [4.306, 6.373, 5.64], [8.108, 4.556, 6.695], [7.948, 8.412, 7.328], [8.141, 2.042, 5.444], [7.945, 4.404, 14.253], [7.588, 2.557, 9.264], [8.164, 4.963, 11.49], [2.464, 6.148, 10.39], [5.653, 7.79, 10.224], [8.178, 8.204, 5.708], [4.8, 1.352, 10.237], [1.36, 10.481, 7.912], [1.685, 6.778, 5.514], [3.859, 1.724, 8.961], [6.196, 9.074, 9.332], [2.422, 8.171, 14.642], [8.206, 0.493, 5.997], [6.148, 6.028, 7.444], [9.492, 4.719, 14.112], [6.993, 0.261, 7.092], [4.223, 6.51, 13.764], [3.066, 9.17, 10.81], [1.627, 2.932, 8.041], [8.802, 3.104, 6.52], [10.36, 9.386, 9.964], [5.395, 8.51, 7.025], [6.852, 3.969, 8.946], [8.728, 2.745, 10.404], [4.896, 6.579, 9.486], [9.749, 0.4, 6.511], [2.838, 5.842, 6.167], [2.817, 2.962, 9.158], [8.328, 6.355, 10.675], [6.962, 7.245, 11.013], [6.639, 9.308, 7.761], [1.596, 1.596, 5.821], [3.826, 4.897, 14.112], [2.412, 4.269, 5.882], [3.986, 0.014, 10.809], [6.392, 1.485, 9.745], [9.667, 7.594, 5.518], [8.064, 9.692, 5.002], [3.455, 5.802, 9.215], [0.899, 9.18, 8.762], [7.376, 5.182, 8.012], [8.315, 6.067, 9.053], [2.37, 4.932, 14.763], [3.815, 4.227, 9.091], [4.921, 6.402, 20.986], [4.591, 8.152, 22.797], [3.443, 9.902, 22.371], [7.4, 4.652, 22.751], [6.215, 4.602, 19.086], [9.844, 8.155, 22.794], [7.443, 9.906, 20.792], [1.238, 9.753, 17.192], [0.779, 1.152, 21.265], [9.125, 6.338, 17.158], [6.036, 4.651, 21.273], [6.25, 8.246, 19.112], [3.446, 2.902, 22.369], [2.148, 4.658, 22.747], [3.566, 4.785, 18.439], [7.449, 6.396, 20.79], [6.679, 3.409, 16.88], [8.878, 0.599, 13.786], [4.919, 2.902, 20.978], [4.917, 9.905, 20.987], [10.17, 6.406, 20.982], [2.146, 1.152, 22.737], [9.843, 4.658, 22.798], [2.546, 9.95, 18.737], [3.572, 8.064, 18.732], [8.699, 6.402, 22.374], [6.034, 1.154, 21.276], [9.841, 1.148, 22.793], [8.697, 2.903, 22.38], [10.051, 3.836, 12.78], [2.193, 2.906, 20.785], [2.58, 2.88, 18.678], [5.139, 4.652, 17.127], [7.449, 2.903, 20.793], [0.986, 1.155, 19.052], [10.169, 2.906, 20.989], [4.034, 10.045, 17.216], [10.651, 1.158, 17.15], [10.163, 9.902, 20.976], [7.402, 8.152, 22.743], [10.25, 4.559, 17.491], [2.193, 9.899, 20.784], [2.198, 6.402, 20.785], [7.551, 2.993, 18.627], [7.706, 6.349, 18.644], [4.588, 1.157, 22.797], [5.116, 8.192, 17.396], [3.445, 6.401, 22.372], [3.883, 6.776, 16.382], [7.629, 9.842, 18.7], [2.34, 6.419, 18.665], [6.684, 9.54, 16.898], [1.058, 4.683, 19.127], [10.359, 4.193, 15.402], [0.784, 4.656, 21.27], [1.105, 6.403, 17.096], [2.15, 8.154, 22.742], [10.377, 0.866, 15.023], [1.03, 8.092, 19.154], [8.697, 9.902, 22.373], [7.4, 1.156, 22.752], [10.24, 8.186, 17.496], [4.041, 2.683, 17.075], [4.59, 4.648, 22.792], [0.783, 8.156, 21.266], [6.032, 8.153, 21.273], [9.267, 2.581, 17.612], [6.768, 1.154, 19.07], [8.79, 4.64, 18.949], [1.271, 3.002, 17.115], [8.156, 2.126, 12.722], [3.478, 1.172, 19.081], [8.749, 8.097, 18.912], [9.814, 9.407, 12.68], [6.238, 6.417, 17.218], [3.442, 6.445, 11.936], [6.795, 3.034, 14.943], [7.602, 9.414, 14.113], [9.279, 10.228, 17.67], [6.448, 10.18, 15.25], [5.135, 8.616, 15.18], [9.045, 7.983, 14.089], [3.907, 1.085, 16.301], [1.332, 9.771, 15.162], [2.284, 1.06, 15.692], [7.576, 1.148, 15.192], [10.318, 8.404, 15.485], [5.119, 0.869, 15.039], [1.063, 6.58, 15.089], [1.579, 2.991, 14.959]]}, "run_times": ["melt and quench of 2 cells with the learned potential PET-MAD, 64 runs (162 atoms): 1,965 to 5,062 s each on 4 vCPUs (AMD EPYC, Intel Xeon).", "r²SCAN relaxation, 128 runs (162 atoms): 95 to 1,274 s each on 16 vCPUs (AMD EPYC, Intel Xeon).", "HSE06 single point, 3 runs (162 atoms): 422 to 584 s each on 16 vCPUs (AMD EPYC)."]}